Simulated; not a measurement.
{"formula": "NbVO4", "space_group": "P2_1/c", "property": "electric field gradients and quadrupole couplings", "method": {"name": "r²SCAN+U (U = 1 eV on V)", "program": "dft", "known_error": "In our tests on 74 crystals, none a known magnet or with a U, 83 quadrupole couplings lay typically 10% from the measured ones, but small ones can be far off, and in four salts with nearly degenerate d orbitals Fe's Mössbauer splittings were mostly 1.6 to 3 times too large."}, "notes": ["The gradients are for atoms at rest. Vzz is the tensor's principal value of largest size. A coupling is the size of eQVzz/h, for the isotope's tabulated quadrupole moment Q (Stone, IAEA, INDC(NDS)-0833, 2021). A site's number counts its element's sites in the structure's order.", "The gradients are those of the magnetic state, whose order, uneven filling of the orbitals or slight distortion can give a site a gradient or an asymmetry that the structure's symmetry forbids. Where it makes a site's atoms differ, the largest is given. An NQR line leaves out the hyperfine field of that order, which would split it.", "The remaining notes are on the crystal's structure and ground state.", "In our tests on oxides, the gap in r²SCAN with a U missed measured ones by 0.5 eV on average, and was about as often too wide as too narrow.", "r²SCAN+U can choose the wrong magnetic order, or give one to a crystal that really has none."], "caution": "The crystal's structure or ground state is in some doubt; see the notes after the results.", "values": {"sites": {"Nb": {"Vzz_1e21_V_per_m2": 7.64, "asymmetry": 0.54, "Vzz_axis": "at 35° to its shortest bond (to O)", "isotope": "93Nb", "quadrupole_coupling_size_MHz": 59.1, "highest_NQR_line_MHz": 9.61}, "V": {"Vzz_1e21_V_per_m2": -7.24, "asymmetry": 0.61, "isotope": "51V", "quadrupole_coupling_size_MHz": 9.1, "highest_NQR_line_MHz": 1.87}, "O1": {"Vzz_1e21_V_per_m2": -2.99, "asymmetry": 0.7, "isotope": "17O", "quadrupole_coupling_size_MHz": 1.85, "highest_NQR_line_MHz": 0.514}, "O2": {"Vzz_1e21_V_per_m2": -2.34, "asymmetry": 0.02, "isotope": "17O", "quadrupole_coupling_size_MHz": 1.45, "highest_NQR_line_MHz": 0.434}, "O3": {"Vzz_1e21_V_per_m2": 3.32, "asymmetry": 0.48, "isotope": "17O", "quadrupole_coupling_size_MHz": 2.06, "highest_NQR_line_MHz": 0.593}, "O4": {"Vzz_1e21_V_per_m2": -2.66, "asymmetry": 0.79, "isotope": "17O", "quadrupole_coupling_size_MHz": 1.65, "highest_NQR_line_MHz": 0.451}}}, "structure": {"cell": {"a": 7.131, "b": 5.07, "c": 7.421, "beta": 100.64}, "sites": [["Nb", "4e", 0.1799, 0.2453, 0.3552], ["V", "4e", 0.3306, 0.7446, 0.1804], ["O", "4e", 0.0753, 0.5772, 0.1992], ["O", "4e", 0.1924, 0.0814, 0.0771], ["O", "4e", 0.3045, 0.5807, 0.9251], ["O", "4e", 0.4203, 0.0999, 0.8019]], "relaxed_in": "r²SCAN+U (U = 1 eV on V)", "starting_structure": "a calculated one from the Alexandria database"}, "ground_state": {"method": "r²SCAN+U", "program": "dft", "energy_above_hull_meV_per_atom": 7, "magnetic_order": "ferromagnetic"}, "notes_on_the_results": {"notes": ["By Löwdin's projections, Nb's d orbitals hold 3.01 electrons, and dxy + dx²−y² − (dxz + dyz)/2 − dz² is +0.03, with z along the axis of Vzz. These counts move charge from anions to cations, so they compare only between sites with like neighbours, and to about 0.03 electron. A positive imbalance makes Vzz more positive, but uneven p orbitals, which aren't counted, often outweigh it.", "The remaining notes are on the crystal's structure and ground state.", "The crystal lies 7 meV per atom above another structure of this formula, one from OQMD in space group C2/m.", "The electrons with a U may settle in several states, and this is the lowest that a search found in this cell."]}, "run_times": {"this_property": ["r²SCAN+U single point with electric field gradients (24 atoms, 160 k-points, spin-polarised): 41 s on 16 vCPUs (AMD EPYC).", "r²SCAN+U single point (24 atoms, 160 k-points, spin-polarised): 46 s on 16 vCPUs (AMD EPYC).", "Together these used 23 vCPU-minutes."]}}